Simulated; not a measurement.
{"property": "binding of a point defect to a dislocation", "host": "ZnO", "host_structure": "wurtzite", "dislocation": "threading screw (c-type) dislocation", "burgers_vector": "[0001], 5.21 Å long", "line": "[0001]", "form": "a bonding from a further search", "defect": "Cu in place of Zn", "series": ["Substitutes for Zn, and its vacancy, at the threading screw (c-type) dislocation in ZnO, by defect", "Cu in place of Zn at the dislocations of ZnO, by dislocation"], "definition": "The defect's energy in the perfect crystal less that at its best place found at the core, each over the same cell without it, so that a positive value means attraction. The defect is defined by the atoms added and removed, and may take any shape. The main value has the Fermi level at the middle of each method's own gap, and on each side the charge that HSE06 makes stable there, among those found. The cores' own bands keep their filling.", "cell": "A periodic cell of 672 atoms, 10.4 Å long along the line, has two straight dislocations of opposite sign. Each lies 19 Å from the nearest other, and the cell was strained to cancel its mean stress, except along the line. One dislocation takes the defect.", "method": "Plane-wave PAW DFT in our DFT code, at 0 K, with no vibrations or spin–orbit coupling. Every run has a cutoff of 330 eV (the middle of its fade, and below the program's default for many elements) and Gaussian smearing of 0.01 eV. r²SCAN relaxed the structures, at its own lattice. The values in HSE06 and a dielectric-dependent r²SCAN hybrid (23.0% exact exchange, which is 1/ε∞ in r²SCAN) are single points on those. Each supercell's energy follows our DFT code's search for lower electronic states, magnetic ones included. The reference is a perfect supercell of 672 atoms with the same length along the line. Forces are under 0.02 eV/Å, at the k-point (¼, ¼, ¼). Charged cells have Kumagai and Oba's correction, with r²SCAN's static permittivity (a mean of 9.1), and the two cells are aligned by the potential at the atoms farthest from the cores. A charge counts only where our own test finds its carriers bound to the defect, and not spread through the cell or along a core. A carrier that only a hybrid's own relaxation would trap is missed.", "search": "At the core the learned potential PET-MAD made 62 relaxations, from unlike sites and from random leaps. At each charge of the main search another learned potential relaxed 42 starts. DFT relaxed 11 structures: the lowest of those and some sites picked for their strain or bonding, and at other charges its own lowest and some with a bond opened. The perfect crystal was searched likewise, with 6 in DFT.", "known_errors": "This kind of calculation missed its small check against measurements. In Si, r²SCAN binds neutral O 44% and neutral B 90% more strongly than measured, and neutral Au 53% more weakly, though measurements average over sites. A weaker check of sites, mostly against images of nitride alloys, passed with 9 of 10: in eight cases in GaN, AlN and diamond (four from one experiment) r²SCAN puts the solute on the observed side of the core, as its size alone would, and in GaN it picks the dislocation that gathers more Al, but not the one that gathers more Mg. Binding energies in other hosts, and the charge levels, are unchecked. In 15 repeats, a cell with 1.8 times the atoms changed r²SCAN's binding by 0.025 eV (3%) on average, and by up to 0.08 eV (20%) for a charged dopant in GaAs. In 5, a longer line changed it by 0.016 eV (1%) on average. In 29 random cases, two searches from different seeds, one twice as wide and neither with exchanges of atoms, gave main values within 0.05 eV in 25. For a vacancy and an interstitial in SiC they differed by 0.6 and 0.7 eV (19 and 66%). In 6 cases the energy at some charge differed by over 0.1 eV, so the other charges and the levels are less sure. On 67 bindings in 14 semiconductors, r²SCAN in VASP differed by 0.024 eV (2%) on average, and at most by 0.18 eV (43%), for Cu in InP. That leaves out five in which VASP ended in another spin state, and those in which it gave no value. In 58 tests of r²SCAN, PBEsol and RPBE on small cells, these settings gave forces within 0.5% of those at 600 eV with the default cores.", "charge": {"at_the_core": 0, "in_the_perfect_crystal": 0}, "binding_energy_eV": {"r²SCAN": 1.33, "HSE06": 1.23, "dielectric-dependent r²SCAN hybrid": 1.19}, "agreement": "All find attraction. They span 0.14 eV, or 11% of their mean size.", "by_charge": {"+3": {"r²SCAN at the core": "leaves holes in a band", "r²SCAN in the perfect crystal": "leaves holes in a band"}, "+1": {"r²SCAN at the core": "4 O at 1.77–1.88 Å, 0.0 μB", "r²SCAN in the perfect crystal": "4 O at 1.92–1.95 Å, 2.0 μB", "binding_eV": {"r²SCAN": 1.8, "HSE06": 2.12}}, "0": {"r²SCAN at the core": "4 O at 1.94–1.95 Å, 1.0 μB", "r²SCAN in the perfect crystal": "4 O at 1.89–2.01 Å, 1.0 μB", "binding_eV": {"r²SCAN": 1.33, "HSE06": 1.23}}, "−1": {"r²SCAN at the core": "3 O at 1.87–2.01 Å, 0.0 μB, and metastable, as freeing carriers to a band gains 0.15 eV", "r²SCAN in the perfect crystal": "4 O at 1.97–2.06 Å, 0.0 μB, and metastable, as freeing carriers to a band gains 0.26 eV"}}, "charge_levels": {"about": "Transitions between the charges that count, in eV above the perfect crystal's valence edge, so with no shallow, hydrogen-like ones. HSE06 has only the charges that r²SCAN makes stable in or near its gap, at the core or in the crystal. The core's are given only within the window in which the clean core stays neutral, as judged by the clean array's bands and by opening or forming a bond to trap two carriers, with like trials of one. Here it's narrowed by a deeper trap, which separate runs found by relaxing a guest's charged form without the guest.", "r²SCAN": {"crystal's_gap": 1.26, "in_the_perfect_crystal": {"+1/0": 0.09}, "window": [0.1, 1.17], "at_the_core": {"+1/0": 0.56}, "binding_eV_with_the_Fermi_level_at_the_window's_ends": [1.78, 1.33]}, "HSE06": {"crystal's_gap": 2.54, "in_the_perfect_crystal": {"+1/0": 0.07}, "window": [0.81, 2.42], "at_the_core": {"+1/0": 0.95}, "binding_eV_with_the_Fermi_level_at_the_window's_ends": [1.37, 1.23]}}, "by_place": {"about": "r²SCAN's binding at each unlike place that it relaxed, with the charge −1 there and in the perfect crystal. It leaves out 3 where the defect didn't hold that charge or the other dislocation changed, which may be lower.", "columns": ["x from the core's middle (Å)", "y", "the clean site's volume (% over the crystal's)", "nearest atoms", "binding (eV)"], "rows": [[0.5, -0.5, 8.8, "3 O at 1.87–2.01 Å", 1.44], [3.8, -0.6, -4.3, "3 O at 1.86–2.10 Å", 1.14], [-2.2, 2.1, -9.1, "4 O at 1.90–2.27 Å", 0.74]]}, "structures_in_r²SCAN": {"about": "Of the main states. Atoms are given in Å from the guest, with z along the line, and at the core y normal to {1-100}. The crystal's nearest neighbours are 1.97 Å apart. A Löwdin charge depends on its basis, and suits only a comparison of the two places.", "clean_core": {"period_ang": 10.42, "in_10.42_ang_of_line": {"rings_of_3_4_5_or_7_atoms": {"4": 4}, "atoms_without_their_four_usual_neighbours": {"O bonded to 3 Zn": 2, "Zn bonded to 3 O": 2}}, "shortest_and_longest_bonds_ang": {"Zn–O": [1.87, 2.15]}, "least_and_greatest_bond_angle_deg": [79, 162]}, "at_the_core": {"ang_from_the_core's_middle": 1.6, "clean_site's_Voronoi_volume_percent_over_the_crystal's": 3.2, "clean_site's_neighbours": {"O": 4}, "electron's_potential_energy_at_the_clean_site_over_the_far_atoms'_eV": -0.63, "nearest_atoms": "4 O at 1.94–1.95 Å", "ang_off_its_site": 0.06, "host_atoms_that_moved_over_0.3_bonds": 0, "Lowdin_charge_e": 1.11, "moment_added_to_the_cell_muB": 1.0, "guest's_Hirshfeld_moment_muB": 0.59, "atoms": ["Cu 0.00 0.00 0.00", "O -1.80 -0.50 -0.52", "O 0.18 0.07 -1.93", "O -0.06 0.34 1.91", "O 1.88 -0.37 0.37", "Zn 2.00 -0.61 -1.56", "Zn -0.49 2.13 1.48", "Zn 1.55 -2.22 0.94", "Zn -1.73 -2.31 0.21", "Zn -1.71 -0.38 -2.51", "Zn -1.79 -0.38 2.48", "O 0.07 -3.08 -0.10", "Zn -3.28 0.74 -0.52", "Zn 3.08 0.62 1.59"]}, "in_the_perfect_crystal": {"nearest_atoms": "4 O at 1.89–2.01 Å", "ang_off_its_site": 0.03, "host_atoms_that_moved_over_0.3_bonds": 0, "Lowdin_charge_e": 1.22, "moment_added_to_the_cell_muB": 1.0, "guest's_Hirshfeld_moment_muB": 0.7, "relaxation_volume_from_the_cell's_pressure_ang3": -0.3, "atoms": ["Cu 0.00 0.00 0.00", "O 1.56 -0.90 -0.60", "O -0.01 1.90 -0.63", "O -1.65 -0.94 -0.63", "O -0.01 0.01 2.01", "Zn 1.57 -0.91 -2.60", "Zn 1.57 -2.78 0.03", "Zn 3.20 0.03 0.03", "Zn -1.65 -0.92 -2.60", "Zn -0.03 1.89 -2.60", "Zn 1.59 -0.92 2.63", "Zn -1.63 -0.92 2.61", "Zn -0.02 1.88 2.61", "O -0.03 0.02 -3.23", "Zn -1.65 -2.79 0.02", "Zn 1.59 2.82 0.02", "Zn -1.63 2.81 0.01", "Zn -3.25 0.01 0.01"]}}, "run_times": ["r²SCAN relaxation of the host alone in the dipole's cell, with a search for lower electronic states, in our DFT code (672 atoms): 1,068 s on 32 vCPUs (AMD EPYC).", "a search of a defect's sites and shapes, with the learned potential PET-MAD, 2 runs (672 atoms): 331 to 464 s each on 16 vCPUs (AMD EPYC).", "r²SCAN relaxation of the defect in the dipole's cell, with a search for lower electronic states, in our DFT code, 11 runs (672 atoms): 69 to 238 s each on one H100.", "relaxations with a learned potential, and not DFT, 8 runs (672 atoms): 4 to 25 s each on one shared H100.", "r²SCAN relaxation of the host after the guest has left, in the dipole's cell, with a search for lower electronic states, in our DFT code, 3 runs (672 atoms): 41 to 49 s each on one H100.", "HSE06 single point of the defect in the dipole's cell, with a search for lower electronic states, in our DFT code, 3 runs (672 atoms): 102 to 295 s each on one H100.", "HSE06 single point of the host alone in the dipole's cell, with a search for lower electronic states, in our DFT code (672 atoms): 81 s on one H200.", "r²SCAN relaxation of carriers that the clean core traps, in the dipole's cell, with a search for lower electronic states, in our DFT code, 2 runs (672 atoms): 901 to 4,729 s each on 32 vCPUs (AMD EPYC).", "r²SCAN relaxation of carriers that the clean core traps, in the dipole's cell, with a search for lower electronic states, in our DFT code, 7 runs (672 atoms): 38 to 135 s each on one H100.", "HSE06 single point of carriers that the clean core traps, in the dipole's cell, with a search for lower electronic states, in our DFT code (672 atoms): 85 s on one H100.", "dielectric-dependent r²SCAN hybrid single point of the defect in the dipole's cell, with a search for lower electronic states, in our DFT code (672 atoms): 143 s on one H100.", "dielectric-dependent r²SCAN hybrid single point of the host alone in the dipole's cell, with a search for lower electronic states, in our DFT code (672 atoms): 113 s on one H100.", "r²SCAN relaxation of the host alone in the perfect supercell, with a search for lower electronic states, in our DFT code (672 atoms): 620 s on 32 vCPUs (AMD EPYC).", "r²SCAN relaxation of the defect in the perfect supercell, with a search for lower electronic states, in our DFT code, 6 runs (672 atoms): 94 to 407 s each on one H100.", "HSE06 single point of the defect in the perfect supercell, with a search for lower electronic states, in our DFT code, 3 runs (672 atoms): 230 to 317 s each on one H100.", "HSE06 single point of the host alone in the perfect supercell, with a search for lower electronic states, in our DFT code (672 atoms): 86 s on one H200.", "dielectric-dependent r²SCAN hybrid single point of the defect in the perfect supercell, with a search for lower electronic states, in our DFT code (672 atoms): 448 s on one H100.", "dielectric-dependent r²SCAN hybrid single point of the host alone in the perfect supercell, with a search for lower electronic states, in our DFT code (672 atoms): 106 s on one H200."]}